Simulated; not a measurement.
{"material": "amorphous C₅₂Si₂₆N₂₂ at 2.565 g/cm³", "family": "covalent amorphous films", "design": {"base": "C", "second": "Si", "second_percent": 26, "third": "N", "third_percent": 22, "fourth": null, "fourth_percent": 0, "packing": 84}, "nominal_atomic_percent": {"C": 52.0, "N": 22.0, "Si": 26.0}, "method": "Learned potentials (NEPs) cooled 6 melts of about 100 atoms (starting temperature 3900 to 4400 K) at 8.6 to 38 K/ps, at the design's density. Of several coolings of each, the amorphous one of lowest energy was annealed by the learned potential PET-MAD. The amorphous ones were 6 from NEP89. r²SCAN+rVV10 then relaxed each glass's atoms at 0 K. Springs hindered gas molecules from forming while it was hot, and where there is Si they also hinder any O from bonding to C or H. The density is an input. So fast a quench leaves far more dangling bonds than a real film has, and the composition may really crystallise or unmix. VASP then calculated the cells in r²SCAN+rVV10 at one k-point, without spin. A cell counts as relaxed if no force is over 0.15 eV/Å. A learned potential proposes how the ions follow a strain or a field, and directions in which it slides are pinned. That can leave one cell's modulus a fifth too high. The moduli are Voigt's averages, an upper bound. Neighbours are counted within 0.4 Å of the sum of their covalent radii but not across four-membered rings, and their means are over the atoms other than hydrogen. The mean bond length averages each kind of bond's median, and leaves out bonds to hydrogen. The formation energy is from the elements' crystals and molecules, whose runs had their own cutoff and k-meshes, with no correction. The electrons' responses are plain r²SCAN's. The spectrum is of independent electrons on a finer mesh, with the empty bands raised by HSE06's shift. The index is at 633 nm, from ε∞ in a finite field, with that spectrum's dispersion. A defect's absorption can pull a cell's index below √ε∞.", "check_against_measurements": {"summary": "Against measurements on deposited films, at their measured densities, this method's mean error, and its root-mean-square error in a change, were: Young's modulus 15% high and 31% (9 cases, and 4 with no value); index 31% high and 76% (10 cases, and 7 with no value); dielectric constant κ 4% low and 23% (13 cases, and 1 with no value). Over amorphous materials of all sorts, they were 1% high and 2% for 50 bond lengths, and 1% high and 13% for 53 coordination numbers. The index did no better than predicting no change. No formation energy or thermal conductivity was compared.", "properties": {"Young's modulus": {"bar": "missed, with an error in a change of 31%, against a bar of 22% and 143% for predicting no change", "least_change_taken_as_resolved": "37%"}, "dielectric constant κ": {"bar": "missed, with an error in a change of 23%, against a bar of 15% and 40% for predicting no change", "least_change_taken_as_resolved": "27%"}, "mean bond length": {"bar": "missed, with an error in a change of 2.7% among films, against a bar of 2% and 22% for predicting no change", "least_change_taken_as_resolved": "4%"}, "mean coordination number": {"bar": "missed, with an error in a change of 13% (15% among films), against a bar of 10% and 69% for predicting no change", "least_change_taken_as_resolved": "17%"}}, "failed": {"refractive index": "an error in a change of 76%, against a bar of 3.5% and 18% for predicting no change"}}, "caution": "Some of these results are doubtful; see the notes after them.", "density_g_per_cm3": {"mean": 2.565, "standard_error": 0.0, "cells": 6}, "youngs_modulus_gpa": {"mean": 233.633, "standard_error": 4.377, "cells": 6}, "mean_coordination": {"mean": 3.33, "standard_error": 0.007, "cells": 6}, "mean_bond_length_angstrom": {"mean": 1.669, "standard_error": 0.002, "cells": 6}, "formation_energy_ev_per_atom": {"mean": -0.023, "standard_error": 0.019, "cells": 6}, "pressure_gpa": {"mean": -3.636, "standard_error": 1.173, "cells": 6}, "reuss_lower_bound_on_youngs_modulus_gpa": 210.273, "neighbours": {"C": {"C": {"number": 2.397, "median_distance_angstrom": 1.449}, "N": {"number": 0.035, "median_distance_angstrom": 1.378}, "Si": {"number": 0.737, "median_distance_angstrom": 1.89}}, "N": {"C": {"number": 0.083, "median_distance_angstrom": 1.378}, "Si": {"number": 2.871, "median_distance_angstrom": 1.749}}, "Si": {"C": {"number": 1.474, "median_distance_angstrom": 1.89}, "N": {"number": 2.429, "median_distance_angstrom": 1.749}, "Si": {"number": 0.064, "median_distance_angstrom": 2.547}}}, "notes_on_the_results": {"remarks": ["Cell 1 gave no response to a field. Its gap in r²SCAN is under 0.25 eV, which is too narrow for a finite field.", "Cell 2 gave no response to a field. Its ε∞ was very uneven or far too large, as a level in the gap can make it, and is left out.", "Cell 4 gave no response to a field. Its ε∞ was very uneven or far too large, as a level in the gap can make it, and is left out.", "Cell 3's response to a field is kept, but is doubtful. Its gap in r²SCAN is under 0.25 eV on the spectrum's finer mesh, and defect levels often inflate such a cell's ε∞, which here is 8.5.", "HSE06's highest filled and lowest empty levels at Γ, which may be a defect's, lie 0.21, 0.72, 0.55, 0.36 eV apart in the cells. It puts the six levels on each side of the gap 0.58 eV further apart, on average, than r²SCAN does."]}, "run_times": ["melt and quenches on learned NEPs in LAMMPS, and an anneal on PET-MAD-S 1.6, 6 runs (100 atoms): 5,557 to 5,760 s each on 4 vCPUs (AMD EPYC).", "r²SCAN+rVV10 relaxation in VASP, 6 runs (100 atoms): 255 to 823 s each on 16 vCPUs (AMD EPYC, Intel Xeon).", "r²SCAN response to a field in VASP, with no result: 46 s on 16 vCPUs (AMD EPYC).", "r²SCAN+rVV10 elastic constants in VASP, 6 runs (100 atoms): 578 to 1,518 s each on 16 vCPUs (AMD EPYC, Intel Xeon).", "HSE06 levels in VASP, 4 runs (100 atoms): 63 to 508 s each on 16 vCPUs (AMD EPYC, Intel Xeon).", "r²SCAN optical spectrum in VASP, 4 runs (100 atoms): 386 to 500 s each on 16 vCPUs (AMD EPYC, Intel Xeon).", "r²SCAN response to a field in VASP, 3 runs (100 atoms): 1,387 to 2,911 s each on 16 vCPUs (AMD EPYC, Intel Xeon).", "r²SCAN+rVV10 force constants in VASP, 3 runs (100 atoms): 428 to 486 s each on 16 vCPUs (Intel Xeon)."]}